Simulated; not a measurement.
{"formula": "Eu3Gd(PO4)4", "space_group": "Cm", "property": "orbital make-up of the electronic states", "method": {"name": "r²SCAN, with Löwdin's projections of the states", "program": "our DFT code", "known_error": "In our tests on 61 crystals, our DFT code and VASP agreed within 0.05 eV on a centre and 1 point on a share nine times in ten, but another choice of orbitals often changes a share by 10 to 60% of itself, and typically moves a centre by 0.1 eV, or by 0.3 for an early metal's d and 0.7 for a metal's p."}, "notes": ["Our DFT code projects the states on free atoms' orbitals, made orthogonal by Löwdin's method, and our own script averages over energy, so counts and shares are approximate.", "A shell's centre is the mean energy of the middle 80% of its filled states, over all its element's atoms, and its marks are the means around their 10% and 90% points. Its count includes its share of the bonds, so a formally empty shell has one too.", "What a shell has below the lowest energy that is counted, as in the 2s bands of N, O and F, is left out, so its count can be short.", "r²SCAN puts Gd's filled 4f states about 3 eV too high, and its empty ones too low.", "Energies are from the valence-band top, and states are counted down to −12 eV. A shell may have gaps between its marks, so its centre is a mean and needn't be a level. Weight in a distant band can pull a mark far out, and the centre too.", "The shares of the highest filled and the lowest empty state are means over any states that are degenerate with them. Those within 0.3 eV can differ, since a flatter band nearby can outweigh that state.", "The rest of the states lies in shells that aren't named, such as most elements' outer s, or in no orbital, as between the atoms. Most metals' empty p shells aren't projected on, so their neighbours' counts and shares take in part of that weight.", "The d shells of Eu and Gd are wide enough to take in part of the neighbours' states, so their weight in the filled states can be too high.", "These states are calculated without spin–orbit coupling, which would split Eu 4f and Gd 4f.", "The remaining notes are on the crystal's structure and ground state.", "r²SCAN puts Eu's filled 4f levels too high, which narrows the gap of a compound of divalent Eu or closes it, and its volume can be 5% too small. It also binds trivalent Eu too weakly, by about 0.6 eV for each Eu atom beyond its usual error, in our test against measurement.", "Beside the open 4f shell of trivalent Ce, Eu or Yb, the gap in r²SCAN usually opens at the 4f levels, and was 4 to 8 times too narrow in our tests on five oxides.", "r²SCAN can choose the wrong magnetic order, or give one to a crystal that really has none."], "caution": "The crystal's structure or ground state is in some doubt; see the notes after the results.", "values": {"filled_shells": {"Eu 5d": {"electrons_per_atom": 1.1, "centre_eV": -3.49, "lower_mark_eV": -6.3, "upper_mark_eV": -1.2}, "Eu 4f": {"electrons_per_atom": 6.2, "centre_eV": -0.79, "lower_mark_eV": -1.6, "upper_mark_eV": -0.1}, "Gd 5d": {"electrons_per_atom": 1.1, "centre_eV": -3.45, "lower_mark_eV": -6.3, "upper_mark_eV": -1.2}, "Gd 4f": {"electrons_per_atom": 7.1, "centre_eV": -2.35, "lower_mark_eV": -2.7, "upper_mark_eV": -1.8}, "P 3p": {"electrons_per_atom": 1.0, "centre_eV": -5.14, "lower_mark_eV": -5.6, "upper_mark_eV": -3.4}, "O 2p": {"electrons_per_atom": 4.9, "centre_eV": -2.71, "lower_mark_eV": -5.8, "upper_mark_eV": -0.6}}, "shares_within_0.3_eV_of_the_valence_band_top_percent": {"Eu 4f": 67, "O 2p": 30, "Eu 5d": 1, "the rest": 1}, "shares_within_0.3_eV_of_the_conduction_band_bottom_percent": {"Eu 4f": 87, "O 2p": 11, "the rest": 1}, "shares_of_the_highest_filled_state_percent": {"O 2p": 50, "Eu 4f": 48, "Gd 4f": 1, "the rest": 1}, "shares_of_the_lowest_empty_state_percent": {"Eu 4f": 92, "O 2p": 7, "the rest": 1}, "other_spins_edge_below_the_valence_band_top_eV": 0.21, "other_spins_edge_above_the_conduction_band_bottom_eV": 3.84, "top_and_bottom_have_opposite_spins": false}, "structure": {"cell": {"a": 9.32, "b": 7.027, "c": 9.319, "beta": 97.85}, "sites": [["Eu", "2a", 0, 0, 0], ["Eu", "2a", 0.1244, 0, 0.6264], ["Eu", "2a", 0.4985, 0, 0.5019], ["Gd", "2a", 0.6262, 0, 0.1275], ["P", "2a", 0.2513, 0, 0.2512], ["P", "2a", 0.3765, 0, 0.8781], ["P", "2a", 0.7497, 0, 0.7531], ["P", "2a", 0.8749, 0, 0.3767], ["O", "2a", 0.2128, 0, 0.8871], ["O", "2a", 0.2437, 0, 0.416], ["O", "2a", 0.3854, 0, 0.7143], ["O", "2a", 0.4162, 0, 0.2444], ["O", "2a", 0.7112, 0, 0.3854], ["O", "2a", 0.7427, 0, 0.9179], ["O", "2a", 0.8838, 0, 0.2131], ["O", "2a", 0.9143, 0, 0.7453], ["O", "4b", 0.1742, 0.1734, 0.1748], ["O", "4b", 0.173, 0.3271, 0.6758], ["O", "4b", 0.4537, 0.3283, 0.4555], ["O", "4b", 0.4551, 0.172, 0.9565]], "relaxed_in": "r²SCAN", "starting_structure": "a guess, made by putting other elements into another crystal's structure, and relaxing or resizing it with learned potentials"}, "ground_state": {"method": "r²SCAN", "program": "our DFT code", "energy_above_hull_meV_per_atom": 3, "magnetic_order": "ferromagnetic", "kind_of_order_is_decided_in_this_method": false}, "notes_on_the_results": {"notes": ["The remaining notes are on the crystal's structure and ground state.", "Its Eu has a moment of about 6 μB, which marks it as trivalent, or nearly so. The real trivalent ion has no moment in its ground state, since its orbital moment, which is left out here, cancels its spin. r²SCAN also puts its one empty majority-spin 4f level at or just above the Fermi level, which closes any real gap or makes it far too narrow.", "The magnetic order is undecided, since the lowest states are too close to rank with confidence."]}, "run_times": {"this_property": ["Our DFT code, r²SCAN single point with density of states (24 atoms, 144 k-points, 600-point k-mesh for the density of states, spin-polarised): 7.8 min on 16 vCPUs (Intel Xeon)."]}}